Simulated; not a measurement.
{"formula": "La5Cu5O13", "space_group": "P4/m", "property": "a calculation that gave no result", "of": {"calculation": "the electrons' response", "settings": {"functional": "hse06"}}, "method": {"name": "the electrons' response in HSE06, for the crystal as relaxed in r²SCAN", "program": "dft"}, "notes": ["The remaining notes are on the crystal's structure and ground state.", "Without a U, r²SCAN can turn an insulating oxide or halide with moments into a metal.", "r²SCAN can give a metal moments that are too large, or that the real one lacks, and can choose the wrong order."], "structure": {"cell": {"a": 8.507, "c": 3.868}, "sites": [["La", "1a", 0, 0, 0], ["La", "4j", 0.2219, 0.3661, 0], ["Cu", "1d", 0.5, 0.5, 0.5], ["Cu", "4k", 0.0793, 0.6692, 0.5], ["O", "1c", 0.5, 0.5, 0], ["O", "4j", 0.0778, 0.6733, 0], ["O", "4k", 0.1055, 0.2085, 0.5], ["O", "4k", 0.2674, 0.5493, 0.5]], "relaxed_in": "r²SCAN", "starting_structure": "a calculated one from the Materials Project"}, "ground_state": {"method": "r²SCAN", "program": "dft", "energy_above_hull_meV_per_atom": 18, "magnetic_order": "antiferromagnetic"}, "notes_on_the_results": {"notes": ["It was stopped before it finished.", "The remaining notes are on the crystal's structure and ground state.", "The crystal's relaxation began in space group P2/m with 23 atoms in the primitive cell, and ended within 0.03 Å of the higher symmetry of space group P4/m."]}, "run_times": {"this_calculation": ["HSE06 single point (46 atoms, 3×3×3 k-mesh, spin-polarised): 2.6 min on 16 vCPUs (AMD EPYC).", "HSE06 DFPT permittivity and Born charges with their ground state, unfinished (46 atoms, 3×3×3 k-mesh, spin-polarised): 13 h on 32 vCPUs (AMD EPYC).", "Together these used 406 vCPU-hours."]}}